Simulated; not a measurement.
{"formula": "Sr2AuIn5", "space_group": "Cmcm", "property": "optical response and colour of a metal", "method": {"name": "r²SCAN", "program": "dft", "known_error": "In our tests on 21 metals, its reflectance near 633 nm missed the measured one by 4 percentage points in the median, but by 19 to 28 in copper, TiN and AuAl₂, and in an earlier test by 38 in VN."}, "notes": ["The spectrum is that of independent particles, without local fields or spin–orbit coupling. The free electrons' damping isn't calculated, but taken as 0.1 eV. The transitions between bands are smeared by 0.1 eV, and their lifetimes, which would smooth peaks and dips, are left out.", "A reflectance is a flat surface's at normal incidence, and the colour is that of its mirror reflection in daylight. They and ε are means over polarisations. The film is free-standing and has that mean ε, and the sunlight is AM1.5G. The sphere is far smaller than the wavelength, and a value for a range is a mean over photon energy. The dip is the lowest clear local minimum from 390 to 750 nm, and its place is only rough.", "The lowest plasmon is taken as the first energy at which ε₁ rises through zero with an ε₂ under 2, or under 5 if that zero is sharp. The strongest peak of energy loss can lie far higher. Over 8 eV ε₁ often grazes zero, so the plasmon can be many eV wide, and another zero could have counted. Its energy hasn't been tested against measurement."], "values": {"unscreened_plasma_energy_of_free_electrons_eV": 3.32, "least_unscreened_plasma_energy_over_polarisations_eV": 2.78, "polarisation_of_plasmon_and_onset": "along a", "lowest_plasmon_eV": 10.56, "interband_onset_eV": null, "reflectance_percent": {"450 nm": 61, "550 nm": 59, "633 nm": 62, "650 nm": 62}, "permittivity_at_633_nm": {"ε1": -6.3, "ε2": 24}, "dip_in_reflectance": {"wavelength_nm": 550, "reflectance_percent": 59}, "interband_ε2": {"0.5 eV": 56, "0.75 eV": 61, "1 eV": 37, "1.25 eV": 32, "1.5 eV": 33, "2 eV": 23, "3 eV": 13, "5 eV": 3.4}, "plasmonic_quality_−ε1/ε2_at_633_nm": 0.27, "colour_CIELAB": {"L*": 82, "a*": 1, "b*": -1, "C*": 2}, "sunlight_absorbed_by_an_opaque_piece_percent": 37, "daylight_through_a_10_nm_film_percent": 20, "width_of_hyperbolic_range_eV": 0.0, "absorption_of_a_small_sphere_in_water_um2_per_um3": {"400 to 700 nm": 14, "700 to 1350 nm": 4.2}, "mean_interband_ε2_from_800_to_2500_nm": 44}, "structure": {"cell": {"a": 4.78, "b": 18.418, "c": 10.229}, "sites": [["Sr", "4a", 0, 0, 0], ["Sr", "4c", 0, 0.1931, 0.25], ["Au", "4c", 0, 0.5561, 0.25], ["In", "4c", 0, 0.4094, 0.25], ["In", "8f", 0, 0.192, 0.6049], ["In", "8f", 0, 0.357, 0.5321]], "relaxed_in": "r²SCAN", "starting_structure": "a calculated one from the Alexandria database"}, "ground_state": {"method": "r²SCAN", "program": "dft", "energy_above_hull_meV_per_atom": 57, "magnetic_order": "none"}, "notes_on_the_results": {"notes": ["The free electrons' plasma energy is 3.32 eV (3.7 along a, 2.8 along b and 3.4 along c). The plasmon is given for light polarised along a, where the crystal conducts best. That polarisation's ε₁ first rises through zero at 0.88 eV, but with an ε₂ of 21 that is too damped to count as a plasmon. The lowest zero that is sharp, or has little loss, is the plasmon at 10.56 eV.", "For light polarised along a, the ε₂ of the transitions between bands is already over 1 at 0.3 eV, the lowest energy that is looked at, so no onset is given. A clear window, in which it stays under 1 just above the plasmon, is looked for only where the plasmon lies under 5 eV.", "At 633 nm, depending on the polarisation, it reflects 61% along a, 63% along b and 62% along c, a contrast of 3 points by the unrounded values.", "The absorption of a small sphere of it in water has no strong, clear peak between 0.5 and 5 eV, but rises to 156 μm² per μm³ by 5 eV. The sphere's plasmon needs ε₁ near −3.5 and a small ε₂.", "From 0.89 eV to 1.67 eV, ε₁ is negative for one polarisation and positive for another, and that is the widest of several such stretches. But to count as hyperbolic it has to be larger in size than ε₂ in both, and no such range is 0.05 eV wide. Within that stretch it comes nearest at 1.02 eV, where ε is 9.6 + 20i along a, −15 + 46i along b and −21 + 44i along c."]}, "run_times": {"this_property": ["r²SCAN single point with independent-particle optics (16 atoms, 144 k-points, 249 bands, k·p interpolation between the k-points): 72 s on 16 vCPUs (AMD EPYC)."]}}